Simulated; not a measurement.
{"film": "amorphous In–Nb oxide (In:Nb = 5:1)", "defect": "one added H", "series": "Added H atoms in amorphous In–Nb oxide (In:Nb = 5:1), from site to site", "method": "Plane-wave PAW DFT in our DFT code, at the one k-point (¼, ¼, ¼) and at the film's own fixed lattice. r²SCAN found the structures, with the middle of a smooth cutoff at 330 eV in the searches and then at 540 eV. HSE06, DD-PBE0 and HISS are single points at those structures, at 510 eV. DD-PBE0 has 1/ε∞ = 0.242 of exact exchange, by the film's calculated ε∞, and HISS is a double range-separated hybrid. An even number of electrons was relaxed without spin, and then tested for a lower magnetic state in r²SCAN, but in the hybrids' single points only at saddles with a narrow gap, and where Nb has about a fifth or more of r²SCAN's highest filled level. \"HSE06, relaxed\" is no single point, but has each structure converged again in HSE06. At each charge DFT relaxed starting structures about the site, and for a full shell that stayed there a learned potential proposed more. The lowest form at the site was taken, which needn't be the lowest in the cell. Where hops were searched, it then settled, step by step, into any lower minimum that it reaches with its electrons kept, either over less than 0.2 eV or, if that minimum is no hop away, by a way no higher than its lowest hop. Values are for the settled form unless they say otherwise. No search was made for single electrons on one or two Nb ions, which r²SCAN may not hold. H was searched throughout one sphere, of radius 3.5 Å about an O, so its forms lie at different places. At +1 it's a hydroxyl. At −1 it was searched as H⁻ on metal, and separately as a hydroxyl beside two electrons that metals trap within 4.2 Å of the H, and a level takes the lower of those in each method unless it says otherwise. That second search mostly began by drawing two metals together as the O between them made way, or by making room for a lone pair on any Sn, Sb or Ge. It had no learned potential, hops or settling, so how fast its form arises is unknown, and charge 0 wasn't started from it. A formation energy has the Fermi level at the conduction edge, counts O from ½O₂ and H from ½H₂ at rest, and has Kumagai and Oba's correction for a charge's images. A level (q/q′) is the Fermi level at which those charges tie. Levels are counted from the same method's conduction edge in the perfect cell, with its atoms at rest, so a negative one is in the gap and a positive one in the band. That edge is at Γ, from a 2×2×2 mesh. Electrons that spread over more than a quarter of the atoms are the band's, and give no value. Atoms' shares and charges, lengths and harmonic wavenumbers are r²SCAN's. A free energy adds the ideal gas and three modes for each atom that comes or goes, and no other change in the film's vibrations or edges. To see whether the glass itself had relaxed, each full shell's form was undone, with any missing O put back in the best of up to 25 holes. A form one hop away wasn't, and may include such a gain. It's the end of one of the lowest few hops, and others may end lower. A metal counts as bonded to O and to H within 2.65 and 2.45 Å for In and 2.65 and 2.35 Å for Nb. A bond to O is broken or made if it passes that by 0.15 Å on both sides. Coordinates are in Å from the O, the vacant site, the H or the middle of two H.", "film's_making": "The film is modelled by 6 cubic and periodic cells of 160 atoms, with no surface and no hydrogen of their own. They're fully oxidised (In at +3, Nb at +5), so no cation dopes them, and they have no carriers. A learned potential cooled each from a melt, at 30 K/ps from 1,900 to 700 K, at no pressure. Its cations began mixed at random, and cells so small can't show whether they would separate. r²SCAN relaxed the cells to zero pressure, though a cube keeps a shear stress, mostly of 1 to 2 GPa, and aged them: it put a vacancy (neutral, and +2) or a proton at each O, or a hydride beside each metal atom, relaxed, undid that and relaxed again, and kept forms that were over 0.04 eV lower with no O–O or metal–metal bond. A wider search can still find lower ones. A sputtered or ALD film isn't made so, and its structure may differ.", "known_errors": "A random sample of defects was repeated, across some tens of amorphous oxides of In or Sn with various other cations. At the same structures, 34 r²SCAN levels differed in VASP by 0.03 eV, and 70 formation energies by 0.05 (root mean squares; 2 and 4% of the gap). From each method's conduction edge, 136 levels lay on average 0.53 eV higher in r²SCAN than in the RPA with G₀W₀'s edge, and 0.38 higher in HSE06 (20 and 14% of G₀W₀'s gap). DD-PBE0's and HISS's differed from the RPA's by 2 and 4% of it (root mean squares), though their gaps are 19 and 23% wider. None of those was a one-electron level, or that of a hydroxyl's own search. At 16 sites in ten oxides with other cations than In, Ga and Zn, about 50% more starts were added to r²SCAN's search for a hydroxyl at −1. Fourteen kept their energy within 0.05 eV. One came out 0.09 eV higher, and one 0.74 lower, which lowers its level by about a third of r²SCAN's gap. The following tests are of the same methods in amorphous In–Ga–Zn oxides. At 34 sites r²SCAN's search was repeated with twice the effort and another seed. Of their 60 forms, 49 kept their energy within 0.05 eV. Seven came out lower, by up to 0.4 eV (about 30% of r²SCAN's gap), and four higher, by up to 0.75. Forms in five compositions were relaxed again in cells eight times as large, in r²SCAN at the lower cutoff and with no new search. Some bare vacancies then gave their electrons to the band, and fell by 0.4 to 1.5 eV (30% of r²SCAN's gap or more), so the small cell can hold forms that a film wouldn't. They were all three neutral ones whose filled level lay within 0.3 eV of the conduction edge, three of 13 from there to 0.7, and seven of nine at +1 within 0.6, but none of 13 deeper forms. With electrons kept at the defect, 39 levels moved by 0.05 eV (root mean square; 4% of that gap), and 81 formation energies by 0.06, but 20 others, in which more than five atoms move over 0.5 Å, by 0.18 (15%). Those tests were made before the hydroxyl was searched at −1. With about twice the starts its energy stayed within 0.05 eV at 17 of 24 sites, fell at six, by up to 0.3 eV (about 25% of r²SCAN's gap), and rose at one, by 0.4. A site then also starts from the whole cell's other minima, which lowered about one in eight, by a median of 0.3 eV and up to 1.2. Others may be missed by as much. In cells eight times as large, 20 forms with two electrons trapped beside one H were relaxed again too. Five of the nine whose filled level lay over r²SCAN's conduction edge or within 0.3 eV of it gave them to the band, but none of 11 deeper ones. With their electrons kept, their levels moved by 0.05 eV (root mean square; 3% of r²SCAN's gap). With the hydroxyl, 13 r²SCAN levels differed in VASP by 0.02 eV (2% of the gap), and 11 lay on average 0.57 eV over the RPA's, HSE06's 0.36 over, DD-PBE0's 0.04 under and HISS's 0.06 over (19, 12, 1 and 2% of G₀W₀'s gap). The correction for images puts its whole charge at the H, which by a model of two point charges lowers its level by about 0.02 eV.", "lab_check": "Nothing that this method gives for defects in this film has been checked against measurements. Against six measured amorphous oxides with Sn or Mg, HSE06's gaps were on average 31% too narrow, and HISS's and DD-PBE0's 12 and 15% off (root mean squares). What follows is of the same method in oxides of In, Ga and Zn alone. We found no measured thermodynamic level or formation energy of this defect in an amorphous film, so those and their trends with composition are unchecked. r²SCAN and HSE06 make H a shallow donor in crystalline ZnO, In₂O₃ and β-Ga₂O₃, as H or muonium is observed to be, while DD-PBE0 and HISS put its (+1/−1) level 0.3 eV under β-Ga₂O₃'s conduction edge. In dense amorphous InGaZnO₄ each method makes the lowest H⁺ stabler than the lowest H⁻ up to the conduction edge, in all eight cells, and in HSE06 no neutral atom was stable at any of 58 sites, as measured carriers and muons imply. A hydroxyl beside two trapped electrons, which was searched after that check, is stabler than the cell's lowest H⁺ at the edge in one of them in DD-PBE0 and HISS, and in none in r²SCAN or HSE06. With no bar set, H⁻'s filled level there (at the 50 or so sites where it stood out from the valence band) was on average 27% shallower in HSE06 than a measured state that grows with H but may be OH's, and 3 to 6% deeper in HISS and DD-PBE0. Five of hydrogen's harmonic wavenumbers in crystalline ZnO and In₂O₃ were 5.3% from measured ones in r²SCAN (root mean square, with the stretches' anharmonicity taken out), which just misses our bar of 5%. HSE06's gap of amorphous InGaZnO₄ is 21% under measured ones, and DD-PBE0's and HISS's are 8 to 9% over.", "cell": {"atoms": "In50 Nb10 O100", "side_Å": 12.75, "film's_density_g/cm³": 6.45}, "site": "cell 1, site 144, an O that was chosen at random, apart from its cell's others", "cell's_gap_eV": {"r²SCAN": 1.8, "HSE06": 2.76, "DD-PBE0": 3.39, "HISS": 3.65, "HSE06, relaxed": 2.82}, "calculated_static_permittivity_in_the_correction": 19.2, "charges": [{"charge": "+1", "starting_structures": "58, of which 12 went to another place or bonding", "hydrogen_is": "a hydroxyl", "hydrogen": [{"nearest_O_Å": 1.014, "next_O_Å": 1.54, "between_those_O_Å": 2.55, "nearest_O's_metals": "In at 2.20 Å (6 O), In at 2.22 Å (6 O), In at 2.29 Å (6 O)", "Bader_charge_e": 0.62}], "from_the_chosen_site_Å": 2.7, "film's_change": {"furthest_move": "In by 0.46 Å", "bonds_made": "2 In–O"}, "atoms_within_3.5_Å_xyz": "H 0.00 0.00 0.00; O -0.33 0.92 0.26; O 0.44 -1.38 -0.49; In -2.42 0.18 0.22; O -1.57 -1.47 1.46; In 2.33 -1.06 0.56; In 0.84 2.29 -1.16; O 0.54 0.86 -2.55; O -2.13 -0.85 -1.57; In 0.67 1.91 1.95; Nb 0.73 -1.20 -2.49; O 2.46 0.69 1.60; Nb -0.33 -2.87 1.20; O 2.78 -0.91 -1.47; O 1.31 -2.19 2.04", "H's_wavenumbers_cm⁻¹": [2723, 1288, 1051], "formation_energy_eV": {"r²SCAN": -0.97, "HSE06": -0.88, "DD-PBE0": -0.58, "HISS": -0.6, "HSE06, relaxed": -0.91}, "of_which_the_images'_correction_in_r²SCAN_eV": 0.05, "to_add_for_a_free_energy_eV": {"for its H, against 0.05 bar of H₂": {"100 °C": 0.43, "250 °C": 0.56}}}, {"charge": "0", "searched_without": "any start from the hydroxyl beside trapped electrons, which with one electron may be a form too, and the lowest", "starting_structures": "2, of which 2 gave electrons to the conduction band", "no_form": "r²SCAN found none here, and the hybrids weren't tried."}, {"charge": "−1", "searched_as": "H⁻ on metal", "starting_structures": "45, of which 4 went to another place or bonding and 15 gave electrons to the conduction band", "hydrogen_is": "H on metal", "hydrogen": [{"nearest_O_Å": 2.518, "its_metals": "In at 1.91 Å (5 O), In at 1.99 Å (5 O)", "Bader_charge_e": -0.45}], "from_the_chosen_site_Å": 3.44, "film's_change": {"furthest_move": "O by 0.94 Å", "move_over_0.5_Å": "2 O", "bonds_broken": "1 In–O", "bonds_made": "3 In–O"}, "atoms_within_3.5_Å_xyz": "H 0.00 0.00 0.00; In -0.21 1.90 0.01; In 0.13 -1.58 1.20; O 1.46 -0.10 2.05; O 0.27 1.71 -2.14; O -1.33 -2.51 -0.13; O -2.23 1.74 0.38; O -0.92 -0.22 2.72; O -2.37 0.09 -1.83; O 3.03 0.06 -0.36; O 1.51 -1.53 -2.17; In 2.24 0.74 -2.14; O 1.93 2.56 0.20; O 0.05 2.48 2.25; O 1.36 -3.08 0.20", "H's_wavenumbers_cm⁻¹": [1321, 854, 654], "highest_filled_Kohn–Sham_level_with_over_8%_on_H,_where_near_or_over_the_valence_edge_eV": {"r²SCAN": -1.58, "HSE06": -2.4, "DD-PBE0": -3.03, "HISS": -3.19, "HSE06, relaxed": -2.44}, "formation_energy_eV": {"r²SCAN": 1.0, "HSE06": 0.91, "DD-PBE0": 0.61, "HISS": 0.61, "HSE06, relaxed": 0.9}, "of_which_the_images'_correction_in_r²SCAN_eV": 0.05, "to_add_for_a_free_energy_eV": {"for its H, against 0.05 bar of H₂": {"100 °C": 0.29}}}, {"charge": "−1", "searched_as": "a hydroxyl beside two trapped electrons", "starting_structures": "85, of which 35 gave electrons to the conduction band, 15 went to another place or bonding and 3 trapped their charge elsewhere in the film. The structure given was relaxed from a minimum of another search in this cell", "hydrogen_is": "a hydroxyl", "hydrogen": [{"nearest_O_Å": 0.976, "next_O_Å": 1.82, "between_those_O_Å": 2.73, "nearest_O's_metals": "In at 2.10 Å (4 O), In at 2.15 Å (6 O)", "Bader_charge_e": 0.59}], "trapped_electrons": {"of_the_highest_filled_level": "In with 4 O has 22% (and gains 0.68 e), In with 4 O has 15% (and gains 0.38 e)", "closest_of_those_metals": "In–In at 2.78 Å, against 3.38 in the perfect film"}, "from_the_chosen_site_Å": 3.11, "film's_change": {"furthest_move": "O by 1.58 Å", "move_over_0.5_Å": "10 O, 2 In and 1 Nb", "bonds_broken": "7 In–O and 1 Nb–O", "bonds_made": "10 In–O"}, "atoms_within_3.5_Å_xyz": "H 0.00 0.00 0.00; O -0.18 0.32 0.90; O 1.09 -0.65 -1.30; O -0.15 2.30 -1.18; In -0.87 -1.24 2.13; In 2.34 -1.24 0.32; In -0.56 2.44 1.01; O 0.68 -2.46 0.95; In 1.93 1.43 -1.30; O 2.60 0.80 0.58; O -2.06 -1.97 0.52; In -0.41 -2.84 -0.85; In -1.59 1.28 -2.42; O -3.05 0.59 -1.17", "H's_wavenumbers_cm⁻¹": [3470, 1117, 713], "trapped_electrons'_Kohn–Sham_level_eV": {"r²SCAN": -0.61, "HSE06": -1.16, "DD-PBE0": -1.78, "HISS": -1.65, "HSE06, relaxed": -1.25}, "formation_energy_eV": {"r²SCAN": 0.44, "HSE06": -0.01, "DD-PBE0": -0.29, "HISS": -0.4, "HSE06, relaxed": -0.02}, "of_which_the_images'_correction_in_r²SCAN_eV": 0.05, "relaxed_at_+1,_in_r²SCAN_at_the_lower_cutoff": {"over_the_form_given_at_+1_eV": 0.46, "film's_furthest_atom_from_its_first_place_Å": 1.28}}], "level_(+1/−1)_from_the_conduction_edge_eV": {"r²SCAN": 0.71, "HSE06": 0.43, "DD-PBE0": 0.14, "HISS": 0.1, "HSE06, relaxed": 0.45}, "that_level_with_each_form_at_−1_eV": {"searched as H⁻ on metal": {"r²SCAN": 0.99, "HSE06": 0.89, "DD-PBE0": 0.6, "HISS": 0.61, "HSE06, relaxed": 0.9}, "searched as a hydroxyl beside two trapped electrons": {"r²SCAN": 0.71, "HSE06": 0.43, "DD-PBE0": 0.14, "HISS": 0.1, "HSE06, relaxed": 0.45}}, "stable_charge_at_the_conduction_edge,_before_any_hop": {"r²SCAN": "+1", "HSE06": "+1", "DD-PBE0": "+1", "HISS": "+1", "HSE06, relaxed": "+1"}, "those_methods_agree_on_it": true, "note_on_the_runs": "A run of rough relaxations has up to four, with the time of all and the steps of the longest.", "run_times": ["rough r²SCAN relaxations of a search, in our DFT code, 56 runs (160 to 161 atoms): 119 to 2,684 s each on 4 vCPUs (AMD EPYC, AMD EPYC 9755, Intel Xeon).", "relaxations with a learned potential, and not DFT, 2 runs (161 atoms): 4 to 6 s each on one shared H100.", "r²SCAN relaxation and single point, in our DFT code, 4 runs (160 to 161 atoms): 268 to 990 s each on 8 vCPUs (AMD EPYC, AMD EPYC 9755, Intel Xeon).", "single points in HSE06, DD-PBE0, HISS, with the search for lower states, in our DFT code, 3 runs (160 to 161 atoms): 651 to 1,295 s each on 16 vCPUs (AMD EPYC, Intel Xeon).", "HSE06 relaxation and single point, in our DFT code, 3 runs (160 to 161 atoms): 403 to 1,056 s each on 16 vCPUs (AMD EPYC, Intel Xeon).", "r²SCAN force constants by finite differences, in our DFT code, 3 runs (161 atoms): 250 to 504 s each on 8 vCPUs (AMD EPYC, AMD EPYC 9755, Intel Xeon).", "the molecule H₂ in each method, in our DFT code (2 atoms): 97 s on 8 vCPUs (AMD EPYC).", "single points in HSE06, DD-PBE0, HISS, with the search for lower states, in our DFT code (161 atoms): 46 s on one H100.", "HSE06 relaxation and single point, in our DFT code (161 atoms): 30 s on one H100.", "single points in r²SCAN, HSE06, DD-PBE0, HISS, with the search for lower states, in our DFT code (160 atoms): 2,046 s on 32 vCPUs (AMD EPYC).", "single points in HSE06, with the search for lower states, in our DFT code (160 atoms): 37 s on one H100."]}